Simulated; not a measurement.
{"formula": "La3OsO7", "space_group": "Cmcm", "property": "orbital make-up of the electronic states", "method": {"name": "r²SCAN, with Löwdin's projections of the states", "program": "our DFT code", "known_error": "In our tests on 61 crystals, our DFT code and VASP agreed within 0.05 eV on a centre and 1 point on a share nine times in ten, but another choice of orbitals often changes a share by 10 to 60% of itself, and typically moves a centre by 0.1 eV, or by 0.3 for an early metal's d and 0.7 for a metal's p."}, "notes": ["Our DFT code projects the states on free atoms' orbitals, made orthogonal by Löwdin's method, and our own script averages over energy, so counts and shares are approximate.", "A shell's centre is the mean energy of the middle 80% of its filled states, over all its element's atoms, and its marks are the means around their 10% and 90% points. Its count includes its share of the bonds, so a formally empty shell has one too.", "What a shell has below the lowest energy that is counted, as in the 2s bands of N, O and F, is left out, so its count can be short.", "Energies are from the valence-band top, and states are counted down to −12 eV. A shell may have gaps between its marks, so its centre is a mean and needn't be a level. Weight in a distant band can pull a mark far out, and the centre too.", "The shares of the highest filled and the lowest empty state are means over any states that are degenerate with them. Those within 0.3 eV can differ, since a flatter band nearby can outweigh that state.", "The rest of the states lies in shells that aren't named, such as most elements' outer s, or in no orbital, as between the atoms. Most metals' empty p shells aren't projected on, so their neighbours' counts and shares take in part of that weight.", "The d shell of La is wide enough to take in part of the neighbours' states, so its weight in the filled states can be too high.", "The f shell of La is empty in the free atom, so its count is mixed in from other states, and its weight in the filled states depends much on the projection.", "These states are calculated without spin–orbit coupling, which would split Os 5d.", "The remaining notes are on the crystal's structure and ground state.", "With spin–orbit coupling a gap in r²SCAN is usually too narrow, so it needn't be nearer the real one than the gap without.", "The magnetic orders were compared without spin–orbit coupling, which is strong on Os, and can change which is lowest.", "r²SCAN can choose the wrong magnetic order, or give one to a crystal that really has none."], "caution": "The crystal's structure or ground state is in some doubt; see the notes after the results.", "values": {"filled_shells": {"La 5d": {"electrons_per_atom": 1.1, "centre_eV": -3.27, "lower_mark_eV": -5.3, "upper_mark_eV": -1.8}, "La 4f": {"electrons_per_atom": 0.2, "centre_eV": -2.26, "lower_mark_eV": -3.9, "upper_mark_eV": -1.2}, "Os 5d": {"electrons_per_atom": 5.3, "centre_eV": -4.16, "lower_mark_eV": -6.5, "upper_mark_eV": -0.1}, "O 2p": {"electrons_per_atom": 4.8, "centre_eV": -3.0, "lower_mark_eV": -5.6, "upper_mark_eV": -1.5}}, "shares_within_0.3_eV_of_the_valence_band_top_percent": {"O 2p": 47, "Os 5d": 45, "La 5d": 4, "La 4f": 1, "the rest": 3}, "shares_within_0.3_eV_of_the_conduction_band_bottom_percent": {"Os 5d": 65, "O 2p": 25, "La 5d": 5, "La 4f": 2, "the rest": 4}, "shares_of_the_highest_filled_state_percent": {"O 2p": 48, "Os 5d": 44, "La 5d": 3, "La 4f": 1, "the rest": 3}, "shares_of_the_lowest_empty_state_percent": {"Os 5d": 66, "O 2p": 19, "La 5d": 9, "La 4f": 1, "the rest": 5}}, "structure": {"cell": {"a": 11.211, "b": 7.509, "c": 7.636}, "sites": [["La", "4a", 0, 0, 0], ["La", "8g", 0.2235, 0.3105, 0.25], ["Os", "4b", 0, 0.5, 0], ["O", "4c", 0, 0.4299, 0.25], ["O", "8g", 0.1303, 0.0306, 0.25], ["O", "16h", 0.1235, 0.3168, 0.538]], "relaxed_in": "r²SCAN", "starting_structure": "a calculated one from the Materials Project"}, "ground_state": {"method": "r²SCAN", "program": "our DFT code", "energy_above_hull_meV_per_atom": 0, "magnetic_order": "antiferromagnetic"}, "notes_on_the_results": {"notes": ["The remaining notes are on the crystal's structure and ground state.", "The ground state's band edges weren't searched for again with spin–orbit coupling, so its gap with that may be too wide.", "Without a U, the gap in r²SCAN of a compound with moments on an open d shell can be several times too narrow."]}, "run_times": {"this_property": ["Our DFT code, r²SCAN single point with density of states (44 atoms, 48 k-points, 360-point k-mesh for the density of states, spin-polarised): 3.8 min on 16 vCPUs (AMD EPYC)."]}}